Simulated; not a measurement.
{"material": "amorphous SiO₂/largely crystalline HfO₂ with an oxide layer of 50% Ge and 50% Mo", "family": "dipole layers between amorphous silica and largely crystalline hafnia", "design": {"dopant": "Mo", "codopant": "Ge", "share": 50}, "added_cations_1e14_per_cm2": {"Ge": 3.63, "Mo": 3.63}, "method": "Learned potentials made this structure. NEP89 quenched the two films, and PET-MAD relaxed them, and then, with every mass set to 25 u, melted the middle of the stack at 5000 K, held it at 3200 K for 4.5 ps, cooled it to 1400 K in 9 ps and then to 100 K, and relaxed it. r²SCAN at 500 eV (PAW, Γ point, dipole correction) then relaxed it for up to 12 steps, towards 0.12 eV/Å. Atoms tagged 0 stayed where the potentials put them, and those tagged 2 moved as one body. The undoped stacks' and crystalline oxides' values were calculated beforehand in the DFT code, with the same PAW files. A threshold shift is the vacuum step of a blank, which is the same stack with a layer of HfO₂, less this stack's.", "check_against_measurements": "This method missed its check: for six elements, differences between mean shifts were 0.32 V off, where 0.25 was allowed and predicting no change gives 0.44. That supports a large change's direction, and not its size. The other quantities are unchecked. No measured shift was compared for Ge. No measured shift was compared for Mo.", "limits": "There is no silicon channel, gate metal or fixed charge, and the layer was put at the interface by hand. The potentials have no explicit long-range electrostatics. PET-MAD's energies favour large dipoles more than r²SCAN's do, so it probably exaggerates differences between layers. The slab's free faces can set its gap. The melt's height is fixed by an assumed volume for each oxide, which the added thickness mostly repeats.", "note": "This is one small glass. Its step scatters from glass to glass by 0.6 to 1.2 V, depending on the layer, so only the mean of many is a prediction. A state's shares are as the DFT code divides it among the atoms, and another division would give other shares.", "zero_of_the_shifts": "The blank only adds HfO₂ to HfO₂, which should shift nothing, yet its vacuum step lies 0.26 ± 0.05 V from that of the stack with no layer, for an unknown cause. So the zero of these shifts is unsure by about that much, and those from the blank were mostly more negative than the measured ones.", "threshold_shift_of_all_cells_V": {"mean": -0.362, "standard_error": 0.067, "cells": 127, "mean_from_the_stack_with_no_layer": -0.097}, "r2SCAN": {"vacuum_step_hafnia_less_silica_eV": -1.794, "slab_gap_eV": 2.557, "highest_filled_state_shares": {"O": 0.95, "Si": 0.0, "Hf": 0.04, "Ge": 0.0, "Mo": 0.01}, "lowest_empty_state_shares": {"O": 0.4, "Si": 0.0, "Hf": 0.03, "Ge": 0.0, "Mo": 0.56}, "threshold_shift_V": 0.223, "largest_force_left_eV_per_angstrom": 0.896, "dopants": {"Ge": {"effective_coordination_number": 4.05, "oxygen_bond_angstrom": 1.773, "share_of_its_oxygens_on_Si": 0.06, "share_of_its_oxygens_on_Hf": 0.88}, "Mo": {"effective_coordination_number": 3.9, "oxygen_bond_angstrom": 1.778, "share_of_its_oxygens_on_Si": 0.13, "share_of_its_oxygens_on_Hf": 0.4}}, "Si_O_Si_bridges": 43, "oxygens_on_one_Si": 9, "O_O_bonds": 0}, "structure_from_the_learned_potentials": {"cell_angstrom": [10.5, 10.5, 30.0], "elements": "O Si Si O O Si Si O O Si O O O O O O Si Si O O O O O Si O O O O O Si O O Si Si Si O O O O O Si O Si O O Si O Si O O O O O O Si Si Si O Si O Si O O O O O Si Si Si O O O O O O O Hf O O Hf Hf O Hf O Hf O O Hf O O O Hf O O Hf O Hf O O Hf O O O O Hf O O O Hf Hf O O O Hf O Hf O Hf O O O Hf O Hf O Hf O O O Hf O O Hf O O Hf O Hf O O O Hf O O Ge O O O O O O O O Mo O O Ge O Mo O Mo O O O Ge O O O O Mo Ge O", "tags": "0111011010010010000011001111000001011000110100110100011000110100110110001221211212112121121222211112112222122112222121112112211212111221221121221111111111111111111111111111", "positions_angstrom": [[3.617, 1.126, 7.399], [1.038, 9.616, 10.716], [8.516, 1.254, 12.107], [8.65, 1.21, 10.493], [2.63, 7.328, 5.572], [5.564, 5.036, 13.474], [3.574, 0.331, 10.878], [6.095, 4.151, 5.81], [6.763, 5.844, 12.786], [1.507, 3.139, 6.195], [9.418, 0.23, 6.026], [1.716, 8.352, 9.88], [2.141, 4.634, 5.956], [0.182, 6.115, 6.018], [6.029, 2.902, 10.208], [10.441, 2.784, 5.863], [6.279, 2.517, 6.0], [1.749, 6.162, 6.348], [7.219, 9.412, 6.878], [8.988, 1.961, 7.949], [4.701, 1.12, 11.74], [8.484, 10.302, 12.782], [2.459, 2.173, 5.298], [8.832, 9.543, 6.979], [0.396, 6.665, 15.834], [4.212, 9.432, 10.274], [7.681, 5.868, 10.38], [6.002, 4.978, 14.993], [9.32, 8.074, 6.583], [2.61, 7.685, 8.668], [4.846, 8.746, 6.339], [6.202, 2.205, 7.599], [6.778, 5.261, 6.8], [7.0, 6.787, 11.512], [9.443, 6.507, 6.954], [0.484, 0.426, 9.855], [5.213, 3.611, 12.657], [1.699, 2.822, 7.79], [9.465, 6.393, 8.586], [7.808, 2.2, 5.548], [9.065, 8.812, 12.595], [3.982, 5.482, 13.466], [3.26, 8.761, 6.116], [3.869, 2.632, 14.772], [5.09, 1.649, 5.283], [9.194, 1.832, 6.324], [3.077, 1.456, 9.814], [6.341, 8.983, 17.19], [9.324, 9.931, 8.478], [2.212, 3.091, 12.603], [3.969, 6.852, 8.982], [2.619, 8.9, 7.594], [6.53, 4.688, 8.3], [10.418, 8.945, 11.683], [5.735, 2.371, 11.714], [3.077, 2.262, 8.426], [6.088, 8.315, 7.245], [6.265, 6.781, 6.755], [8.975, 5.292, 9.659], [2.237, 10.284, 11.608], [3.602, 1.123, 5.768], [7.111, 1.966, 12.412], [8.343, 5.433, 6.455], [1.749, 6.509, 7.956], [5.48, 7.241, 11.174], [7.959, 8.039, 11.681], [5.746, 3.326, 8.677], [9.533, 0.882, 9.179], [4.852, 7.982, 9.915], [5.972, 8.356, 8.878], [3.092, 10.142, 5.266], [4.138, 3.494, 8.526], [4.807, 9.438, 17.285], [0.384, 7.896, 22.711], [0.433, 9.647, 24.666], [9.34, 10.156, 19.884], [1.799, 9.645, 23.191], [7.13, 10.305, 16.749], [4.243, 9.326, 20.543], [7.048, 2.638, 23.209], [0.665, 7.821, 20.594], [5.636, 0.893, 22.721], [6.052, 5.571, 16.846], [6.895, 2.695, 21.139], [9.639, 4.39, 24.301], [0.386, 1.147, 18.443], [8.491, 9.643, 24.731], [3.115, 6.158, 19.369], [3.922, 5.795, 16.696], [8.159, 4.388, 22.923], [2.162, 3.112, 17.922], [7.048, 6.14, 23.209], [3.234, 9.643, 24.725], [8.493, 6.143, 24.731], [1.798, 2.644, 23.188], [6.139, 0.82, 19.235], [4.918, 0.68, 20.781], [1.497, 2.81, 20.989], [6.643, 5.092, 18.914], [7.051, 9.64, 23.205], [6.794, 9.82, 21.144], [1.408, 9.66, 21.067], [5.678, 2.639, 24.682], [5.632, 4.388, 22.723], [1.797, 6.145, 23.191], [2.914, 7.896, 22.907], [9.393, 4.317, 14.562], [8.162, 7.89, 22.918], [9.638, 7.892, 24.301], [5.613, 4.493, 20.551], [1.61, 5.702, 17.888], [5.633, 7.884, 22.722], [8.492, 2.638, 24.734], [9.64, 0.892, 24.3], [5.678, 6.137, 24.682], [3.353, 9.4, 18.593], [0.382, 4.394, 22.71], [7.898, 1.128, 20.308], [3.497, 10.272, 14.423], [0.709, 1.93, 15.517], [0.435, 2.645, 24.667], [8.479, 4.235, 18.174], [4.376, 2.637, 20.498], [4.381, 4.393, 24.303], [5.677, 9.641, 24.672], [5.739, 7.788, 20.542], [9.354, 8.694, 17.252], [2.916, 0.893, 22.905], [9.616, 2.165, 20.879], [4.381, 7.892, 24.303], [4.397, 6.127, 20.942], [6.984, 8.556, 18.773], [0.783, 0.922, 20.32], [2.912, 4.397, 22.907], [0.434, 6.143, 24.668], [6.586, 1.691, 17.294], [0.387, 0.898, 22.709], [4.382, 0.892, 24.302], [9.71, 4.691, 19.81], [3.002, 0.84, 19.514], [8.164, 0.891, 22.914], [9.026, 7.349, 15.86], [3.235, 2.644, 24.718], [3.235, 6.146, 24.722], [0.77, 2.338, 17.248], [0.786, 9.696, 14.551], [1.655, 6.14, 20.982], [4.67, 2.071, 17.539], [6.862, 3.661, 16.95], [9.635, 2.085, 12.976], [9.671, 3.994, 9.996], [2.196, 10.12, 17.076], [6.877, 6.207, 21.167], [2.107, 6.046, 16.231], [9.07, 8.017, 13.994], [8.181, 1.953, 15.471], [3.614, 2.629, 18.797], [6.647, 7.624, 16.34], [3.087, 3.812, 13.854], [4.077, 4.432, 19.013], [2.285, 9.524, 15.335], [9.981, 3.508, 17.037], [4.545, 7.467, 18.848], [1.973, 7.981, 19.061], [8.773, 8.784, 18.872], [9.429, 7.477, 19.799], [2.711, 7.691, 15.546], [8.109, 2.19, 18.606], [8.272, 5.806, 16.905], [9.594, 2.65, 14.76], [10.45, 3.739, 20.986], [1.89, 4.598, 15.12]]}, "structure_after_r2SCAN": {"cell_angstrom": [10.5, 10.5, 30.0], "elements": "O Si Si O O Si Si O O Si O O O O O O Si Si O O O O O Si O O O O O Si O O Si Si Si O O O O O Si O Si O O Si O Si O O O O O O Si Si Si O Si O Si O O O O O Si Si Si O O O O O O O Hf O O Hf Hf O Hf O Hf O O Hf O O O Hf O O Hf O Hf O O Hf O O O O Hf O O O Hf Hf O O O Hf O Hf O Hf O O O Hf O Hf O Hf O O O Hf O O Hf O O Hf O Hf O O O Hf O O Ge O O O O O O O O Mo O O Ge O Mo O Mo O O O Ge O O O O Mo Ge O", "tags": "0111011010010010000011001111000001011000110100110100011000110100110110001221211212112121121222211112112222122112222121112112211212111221221121221111111111111111111111111111", "positions_angstrom": [[3.617, 1.126, 7.399], [1.077, 9.678, 10.676], [8.517, 1.117, 12.068], [8.649, 1.149, 10.463], [2.63, 7.328, 5.572], [5.743, 5.014, 13.53], [3.644, 0.313, 10.888], [6.095, 4.151, 5.81], [6.889, 5.85, 12.802], [1.507, 3.139, 6.195], [9.418, 0.23, 6.026], [1.73, 8.38, 9.873], [2.141, 4.634, 5.956], [0.182, 6.115, 6.018], [6.062, 2.886, 10.199], [10.441, 2.784, 5.863], [6.279, 2.517, 6.0], [1.749, 6.162, 6.348], [7.219, 9.412, 6.878], [8.988, 1.961, 7.949], [4.778, 1.115, 11.745], [8.293, 10.147, 12.681], [2.459, 2.173, 5.298], [8.832, 9.543, 6.979], [0.977, 6.546, 15.715], [4.277, 9.358, 10.398], [7.832, 5.577, 10.44], [6.31, 4.83, 14.984], [9.32, 8.074, 6.583], [2.61, 7.685, 8.668], [4.846, 8.746, 6.339], [6.202, 2.205, 7.599], [6.778, 5.261, 6.8], [7.123, 6.637, 11.433], [9.443, 6.507, 6.954], [0.531, 0.473, 9.791], [5.306, 3.619, 12.649], [1.699, 2.822, 7.79], [9.465, 6.393, 8.586], [7.808, 2.2, 5.548], [9.074, 8.74, 12.487], [4.173, 5.45, 13.615], [3.26, 8.761, 6.116], [4.068, 2.333, 14.582], [5.09, 1.649, 5.283], [9.194, 1.832, 6.324], [3.161, 1.423, 9.801], [6.661, 9.109, 17.242], [9.324, 9.931, 8.478], [2.282, 3.15, 12.648], [3.969, 6.852, 8.982], [2.619, 8.9, 7.594], [6.53, 4.688, 8.3], [10.447, 9.074, 11.67], [5.819, 2.36, 11.71], [3.077, 2.262, 8.426], [6.088, 8.315, 7.245], [6.265, 6.781, 6.755], [9.142, 5.196, 9.62], [2.272, 10.321, 11.585], [3.602, 1.123, 5.768], [7.212, 1.992, 12.417], [8.343, 5.433, 6.455], [1.749, 6.509, 7.956], [5.607, 7.074, 11.072], [8.128, 7.868, 11.491], [5.746, 3.326, 8.677], [9.553, 0.886, 9.154], [4.892, 7.926, 9.932], [5.972, 8.356, 8.878], [3.092, 10.142, 5.266], [4.138, 3.494, 8.526], [5.176, 9.706, 17.462], [0.83, 8.108, 22.74], [0.879, 9.859, 24.695], [9.77, 10.305, 19.878], [2.245, 9.857, 23.22], [7.511, 10.396, 16.784], [4.677, 9.546, 20.603], [7.494, 2.85, 23.238], [0.984, 8.052, 20.636], [6.082, 1.105, 22.75], [6.598, 5.663, 16.756], [7.372, 2.894, 21.165], [10.085, 4.601, 24.33], [0.852, 1.358, 18.487], [8.937, 9.855, 24.76], [3.454, 6.348, 19.543], [4.448, 5.755, 16.607], [8.605, 4.6, 22.952], [2.754, 3.13, 17.692], [7.493, 6.351, 23.238], [3.68, 9.855, 24.754], [8.939, 6.354, 24.76], [2.244, 2.856, 23.217], [6.699, 1.004, 19.24], [5.457, 0.87, 20.774], [2.004, 3.057, 20.993], [7.018, 5.179, 18.829], [7.497, 9.852, 23.234], [7.242, 10.037, 21.179], [1.85, 9.865, 21.079], [6.123, 2.85, 24.711], [6.078, 4.6, 22.752], [2.243, 6.357, 23.22], [3.36, 8.108, 22.936], [9.873, 4.09, 14.411], [8.608, 8.102, 22.947], [10.084, 8.103, 24.33], [6.066, 4.677, 20.528], [2.149, 5.766, 17.934], [6.079, 8.096, 22.751], [8.938, 2.85, 24.764], [10.086, 1.104, 24.329], [6.124, 6.349, 24.711], [3.711, 9.534, 18.715], [0.828, 4.606, 22.739], [8.426, 1.357, 20.314], [3.231, 10.178, 14.323], [1.034, 1.819, 15.528], [0.881, 2.856, 24.696], [9.075, 4.467, 18.061], [4.922, 2.81, 20.469], [4.827, 4.604, 24.332], [6.123, 9.853, 24.701], [6.138, 7.965, 20.576], [9.786, 8.813, 17.296], [3.362, 1.105, 22.934], [10.13, 2.388, 20.916], [4.827, 8.104, 24.332], [4.841, 6.305, 21.02], [7.356, 8.688, 18.81], [1.31, 1.155, 20.339], [3.358, 4.609, 22.936], [0.88, 6.354, 24.697], [7.172, 1.851, 17.314], [0.833, 1.11, 22.738], [4.828, 1.103, 24.331], [10.201, 4.904, 19.813], [3.476, 1.059, 19.524], [8.61, 1.103, 22.944], [9.815, 7.564, 15.742], [3.681, 2.856, 24.747], [3.681, 6.358, 24.752], [1.254, 2.44, 17.198], [0.688, 9.223, 15.09], [2.0, 6.363, 21.068], [5.323, 2.445, 17.582], [7.615, 3.806, 16.838], [9.81, 1.744, 12.864], [9.98, 3.948, 9.821], [2.541, 10.24, 17.162], [7.316, 6.401, 21.159], [2.674, 5.933, 16.278], [9.19, 7.925, 13.862], [8.628, 1.87, 15.476], [4.114, 2.822, 18.774], [6.742, 7.71, 16.448], [3.348, 3.672, 13.856], [4.373, 4.629, 19.122], [2.365, 9.416, 15.546], [10.59, 3.717, 17.09], [4.831, 7.672, 18.942], [2.281, 8.117, 19.122], [9.149, 8.935, 18.875], [9.766, 7.639, 19.853], [3.155, 7.771, 15.831], [8.656, 2.412, 18.635], [8.796, 6.093, 16.806], [9.996, 2.428, 14.591], [10.943, 3.969, 20.996], [2.345, 4.397, 15.284]]}, "run_times": ["melt and quench of 2 cells with the learned potential PET-MAD, 64 runs (172 atoms): 2,213 to 8,244 s each on 4 vCPUs (AMD EPYC, Intel Xeon).", "r²SCAN relaxation, 128 runs (172 atoms): 115 to 1,035 s each on 16 vCPUs (AMD EPYC, Intel Xeon).", "HSE06 single point, 4 runs (172 atoms): 483 to 725 s each on 16 vCPUs (AMD EPYC, Intel Xeon)."]}